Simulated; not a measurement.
{"formula": "WAl", "space_group": "Fd-3m", "property": "optical response and colour of a metal", "method": {"name": "r²SCAN", "program": "dft", "known_error": "In our tests on 21 metals, its reflectance near 633 nm missed the measured one by 4 percentage points in the median, but by 19 to 28 in copper, TiN and AuAl₂, and in an earlier test by 38 in VN."}, "notes": ["The spectrum is that of independent particles, without local fields or spin–orbit coupling. The free electrons' damping isn't calculated, but taken as 0.1 eV. The transitions between bands are smeared by 0.1 eV, and their lifetimes, which would smooth peaks and dips, are left out.", "A reflectance is a flat surface's at normal incidence, and the colour is that of its mirror reflection in daylight. They and ε are means over polarisations. The film is free-standing and has that mean ε, and the sunlight is AM1.5G. The sphere is far smaller than the wavelength, and a value for a range is a mean over photon energy.", "The lowest plasmon is taken as the first energy at which ε₁ rises through zero with an ε₂ under 2, or under 5 if that zero is sharp. The strongest peak of energy loss can lie far higher. Over 8 eV ε₁ often grazes zero, so the plasmon can be many eV wide, and another zero could have counted. Its energy hasn't been tested against measurement."], "caution": "The crystal's structure or ground state is in some doubt; see the notes after the results.", "structure": {"origin_choice": 2, "cell": {"a": 6.22}, "sites": [["W", "8a", 0.125, 0.125, 0.125], ["Al", "8b", 0.375, 0.375, 0.375]], "relaxed_in": "r²SCAN", "starting_structure": "a calculated one from the Alexandria database"}, "values": {"unscreened_plasma_energy_of_free_electrons_eV": 3.08, "lowest_plasmon_eV": 20.86, "interband_onset_eV": null, "reflectance_percent": {"450 nm": 44, "550 nm": 56, "633 nm": 63, "650 nm": 63}, "permittivity_at_633_nm": {"ε1": -5.2, "ε2": 30}, "interband_ε2": {"0.5 eV": 68, "0.75 eV": 53, "1 eV": 41, "1.25 eV": 30, "1.5 eV": 28, "2 eV": 28, "3 eV": 14, "5 eV": 14}, "plasmonic_quality_−ε1/ε2_at_633_nm": 0.17, "colour_CIELAB": {"L*": 80, "a*": 3, "b*": 12, "C*": 13}, "sunlight_absorbed_by_an_opaque_piece_percent": 43, "daylight_through_a_10_nm_film_percent": 23, "absorption_of_a_small_sphere_in_water_um2_per_um3": {"400 to 700 nm": 14, "700 to 1350 nm": 4.1}, "mean_interband_ε2_from_800_to_2500_nm": 42}, "ground_state": {"method": "r²SCAN", "program": "dft", "energy_above_hull_meV_per_atom": 78, "magnetic_order": "none"}, "notes_on_the_results": {"notes": ["The mean ε₁ first rises through zero at 0.48 eV, but with an ε₂ of 78 that is too damped to count as a plasmon. The lowest zero that is sharp, or has little loss, is the plasmon at 20.86 eV.", "Up to 8 eV, the mean ε₂ of the transitions between bands has local peaks of 35 at 1.8 eV and 21 at 6.0 eV. It is already over 1 at 0.3 eV, the lowest energy that is looked at, so no onset is given. A clear window, in which it stays under 1 just above the plasmon, is looked for only where the plasmon lies under 5 eV.", "Between 0.5 and 5 eV, a small sphere of it in water absorbs with its most prominent peak at 3.96 eV, where its cross-section for each volume is 27 μm² per μm³ and ε is 3.8 + 11i. The sphere's plasmon needs ε₁ near −3.5 and a small ε₂.", "The remaining notes are on the crystal's structure and ground state.", "Another structure of this formula, one from Alexandria in space group P4/nmm, lies 51 meV per atom below the crystal."]}, "run_times": {"this_property": ["r²SCAN single point with independent-particle optics (4 atoms, 1,024 k-points, 48 bands, k·p interpolation between the k-points): 30 s on 4 vCPUs (Intel Xeon)."]}}